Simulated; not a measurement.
{"formula": "CaCePa2O8", "space_group": "I-4m2", "property": "effective masses", "method": {"name": "r²SCAN without spin–orbit coupling or phonons, as the bare bands' conductivity masses, averaged over each edge's carriers at 300 K", "program": "The DFT code and BoltzTraP2 26.3.1"}, "notes": ["A carrier's mass is the harmonic mean over directions.", "The distance to the next band is the least at one k-point, among the states within 0.1 eV of the edge.", "A density-of-states mass gives the effective density of states at 300 K, and can lie under the conductivity mass where a band isn't parabolic.", "In reality an actinide's 5f bands are much changed by spin–orbit coupling and by correlation, which are left out, so the figures for any edge that is made of them are only a rough guide.", "The remaining notes are on the crystal's structure and ground state.", "Few compounds of Pa have been made, so a missing competing phase is likelier than usual.", "Where empty 5f levels set the gap, that in r²SCAN can be far narrower than a hybrid functional's, and we haven't tested it against measurement."], "caution": "Some of these results are doubtful; see the notes after them.", "values": {"electron_mass_mₑ": 16, "electron_masses_by_direction_mₑ": {"in the ab plane": 15, "along c": 17}, "electron_density_of_states_mass_mₑ": 11, "effective_density_of_conduction_states_at_300_K_per_cm3": 9.5e+20, "conduction_bottom_at": "Γ", "distance_to_the_next_conduction_band_eV": 0.0, "hole_mass_mₑ": 1.7, "hole_masses_by_direction_mₑ": {"in the ab plane": 1.7, "along c": 1.7}, "hole_density_of_states_mass_mₑ": 1.6, "effective_density_of_valence_states_at_300_K_per_cm3": 5e+19, "valence_top_at": "Γ", "distance_to_the_next_valence_band_eV": 0.21}, "structure": {"cell": {"a": 5.403, "c": 10.734}, "sites": [["Ca", "2a", 0, 0, 0], ["Ce", "2c", 0, 0.5, 0.25], ["Pa", "2b", 0, 0, 0.5], ["Pa", "2d", 0, 0.5, 0.75], ["O", "16j", 0.2364, 0.2453, 0.6272]], "relaxed_in": "r²SCAN", "starting_structure": "a calculated one from the Alexandria database"}, "ground_state": {"method": "r²SCAN", "program": "dft", "energy_above_hull_meV_per_atom": 0, "magnetic_order": "none"}, "notes_on_the_results": {"notes": ["The conduction band may be cerium's 4f, which r²SCAN misplaces."], "on_the_method": {"known_error": "We have no test on bands as narrow as its electrons', whose masses depend strongly on the functional, and whose real carriers often hop as small polarons."}}, "run_times": {"this_property": ["r²SCAN single point with band energies, 2 runs (12 atoms, 75 k-points): 9 s (bands at 46 k-points) and 11 s (bands at 8 k-points) on 4 vCPUs.", "r²SCAN single point with band energies, 3 runs (12 atoms, 75 k-points): from 8 s (bands at 320 k-points) to 18 s (bands at 165 k-points) on 16 vCPUs, summing to 42 s.", "BoltzTraP2, band interpolation and Boltzmann transport (12 atoms, 10 bands, 199 irreducible k-points): 7 s on 4 vCPUs (Intel Xeon).", "Together these used 13 vCPU-minutes."]}}